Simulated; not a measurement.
{"formula": "KAgCl4", "space_group": "C2/c", "property": "orbital make-up of the electronic states", "method": {"name": "r²SCAN+rVV10, with Löwdin's projections of the states", "program": "our DFT code", "known_error": "In our tests on 61 crystals, our DFT code and VASP agreed within 0.05 eV on a centre and 1 point on a share nine times in ten, but another choice of orbitals often changes a share by 10 to 60% of itself, and typically moves a centre by 0.1 eV, or by 0.3 for an early metal's d and 0.7 for a metal's p."}, "notes": ["Our DFT code projects the states on free atoms' orbitals, made orthogonal by Löwdin's method, and our own script averages over energy, so counts and shares are approximate.", "A shell's centre is the mean energy of the middle 80% of its filled states, over all its element's atoms, and its marks are the means around their 10% and 90% points. Its count includes its share of the bonds, so a formally empty shell has one too.", "Energies are from the valence-band top, and states are counted down to −12 eV, or −17 for K 3p and Cl 3p. A shell may have gaps between its marks, so its centre is a mean and needn't be a level. Weight in a distant band can pull a mark far out, and the centre too.", "The shares of the highest filled and the lowest empty state are means over any states that are degenerate with them. Those within 0.3 eV can differ, since a flatter band nearby can outweigh that state.", "The rest of the states lies in shells that aren't named, such as most elements' outer s, or in no orbital, as between the atoms. Most metals' empty p shells aren't projected on, so their neighbours' counts and shares take in part of that weight.", "The remaining notes are on the crystal's structure and ground state.", "The gap of a halide in r²SCAN+rVV10 is typically 25 to 35% too narrow, by our tests."], "structure": {"cell": {"a": 12.324, "b": 5.558, "c": 9.383, "beta": 102}, "sites": [["K", "4e", 0, 0.2628, 0.25], ["Ag", "4c", 0.25, 0.25, 0], ["Cl", "8f", 0.0594, 0.2419, 0.9316], ["Cl", "8f", 0.2374, 0.4294, 0.6553]], "relaxed_in": "r²SCAN+rVV10", "starting_structure": "a calculated one from the Alexandria database"}, "values": {"filled_shells": {"K 3p": {"electrons_per_atom": 6.0, "centre_eV": -11.19, "lower_mark_eV": -11.2, "upper_mark_eV": -11.1}, "Ag 4d": {"electrons_per_atom": 9.3, "centre_eV": -3.87, "lower_mark_eV": -5.0, "upper_mark_eV": -1.5}, "Cl 3p": {"electrons_per_atom": 5.5, "centre_eV": -1.34, "lower_mark_eV": -3.7, "upper_mark_eV": -0.2}}, "shares_within_0.3_eV_of_the_valence_band_top_percent": {"Cl 3p": 95, "Ag 4d": 4, "the rest": 1}, "shares_within_0.3_eV_of_the_conduction_band_bottom_percent": {"Cl 3p": 72, "Ag 4d": 25, "the rest": 2}, "shares_of_the_highest_filled_state_percent": {"Cl 3p": 94, "Ag 4d": 5, "the rest": 1}, "shares_of_the_lowest_empty_state_percent": {"Cl 3p": 72, "Ag 4d": 26, "the rest": 2}}, "ground_state": {"method": "r²SCAN+rVV10", "program": "our DFT code", "energy_above_hull_meV_per_atom": 30, "magnetic_order": "none"}, "notes_on_the_results": {"notes": ["The highest energy at which K 3p holds most of the states is −11.08 eV, and the next band begins 5.80 eV above that."]}, "run_times": {"this_property": ["Our DFT code, r²SCAN+rVV10 single point with density of states (12 atoms, 75 k-points, 726-point k-mesh for the density of states): 45 s on 16 vCPUs (Intel Xeon)."]}}